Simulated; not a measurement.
{"formula": "ZnGa4Al", "space_group": "C2/c", "property": "plasma frequency and Fermi velocity", "method": {"name": "r²SCAN", "program": "The DFT code and BoltzTraP2 26.3.1", "known_error": "In our tests on 28 metals, its plasma frequencies missed the measured ones by 13% in the median and were mostly too high, most of all in the magnets Fe and FeSn, at 1.7 and 2.6 times the measured."}, "notes": ["BoltzTraP2 interpolated the bands from 6912 irreducible k-points. The sums over the Fermi surface are at 300 K, without spin–orbit coupling. The plasma frequency is Drude's, unscreened. All electrons are taken to have one mean free path λ, which isn't calculated. Correlations that make electrons heavier are left out."], "caution": "The crystal's structure or ground state is in some doubt; see the notes after the results.", "structure": {"cell": {"a": 7.781, "b": 14.654, "c": 4.116, "beta": 116.37}, "sites": [["Zn", "4e", 0, 0.0589, 0.25], ["Ga", "8f", 0.1358, 0.2121, 0.6344], ["Ga", "8f", 0.2082, 0.4333, 0.9306], ["Al", "4e", 0, 0.3667, 0.25]], "relaxed_in": "r²SCAN", "starting_structure": "a calculated one from the Alexandria database"}, "values": {"plasma_frequency_eV": 7.7, "rms_fermi_velocity_1e5_m_per_s": 10.6, "resistivity_times_mean_free_path_1e-16_ohm_m2": 9.55, "lowest_plasma_frequency_eV": 6.76, "highest_plasma_frequency_eV": 8.71, "resistivity_times_mean_free_path_along_best_axis_1e-16_ohm_m2": 7.82, "resistivity_times_mean_free_path_along_worst_axis_1e-16_ohm_m2": 11.8}, "ground_state": {"method": "r²SCAN", "program": "dft", "energy_above_hull_meV_per_atom": 120, "magnetic_order": "none"}, "notes_on_the_results": {"notes": ["The plasma frequency is 8.71 eV normal to the bc plane, 7.52 along c and 6.76 along b, with a root mean square of 7.70. On their own k-mesh, these sums have 0.35 states per eV and atom at the Fermi level.", "The resistivity times λ is 7.82 × 10⁻¹⁶ Ω m² at 3° from the normal to the bc plane, 9.82 at 3° from c and 11.8 along b, with a harmonic mean of 9.55.", "The remaining notes are on the crystal's structure and ground state.", "The crystal's relaxation moved far from the starting structure."]}, "run_times": {"this_property": ["r²SCAN single point with band energies, 14 runs (12 atoms, 250 k-points): from 16 s (bands at 118 k-points) to 71 s (bands at 1,382 k-points) on 16 vCPUs (Intel Xeon), summing to 9.3 min.", "BoltzTraP2, band interpolation and Boltzmann transport, 4 runs (12 atoms, 9 bands): from 22 s (118 irreducible k-points) to 60 s (2,165 irreducible k-points) on 4 vCPUs (Intel Xeon), summing to 2.4 min.", "BoltzTraP2, band interpolation and Boltzmann transport (12 atoms, 9 bands, 6,912 irreducible k-points): 2.1 min on 32 vCPUs (AMD EPYC).", "Together these used 3.8 vCPU-hours."]}}